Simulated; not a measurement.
{"formula": "MgGaF5", "space_group": "P2_12_12_1", "property": "relaxed structure and formation energy", "method": {"name": "r²SCAN", "program": "dft", "known_error": "On oxides and halides in our tests, it missed measured formation enthalpies by 0.07 eV per atom and volumes by 1% on average. Its competing phases and elements may have used any of our builds. Put on one zero, their energies agreed within 0.13 meV per atom in nine of ten, but about one magnetic run in fifty ended in another state."}, "notes": ["A learned potential took the relaxation's first steps, and DFT finished it. No distortion of lower symmetry was looked for, except any that an order of spins or orbitals brings, so the crystal may be unstable against one.", "The hull is built from a list of measured and predicted phases of these elements, in the same method. Most of those were relaxed by a learned potential and then loosely by DFT, which in a few left the potential's cell as it was.", "A label such as F1 counts that element's sites, in the structure's order.", "The formation energy is relative to hcp Mg, α-Ga and F₂ molecules.", "Our list of phases has no other structure of this formula, so none was compared.", "The gap of a halide in r²SCAN is typically 25 to 35% too narrow, by our tests."], "values": {"formation_energy_eV_per_atom": -3.266, "energy_above_hull_meV_per_atom": 37, "cohesive_energy_eV_per_atom": 4.54, "band_gap_eV": 6.61, "gap_is_direct": true, "least_direct_gap_eV": 6.61, "density_g_per_cm3": 4.01, "volume_Å3_per_atom": 11.19, "magnetic_order": "none", "dimensions_of_bonding": 3, "is_polar": false, "nearest_neighbours_Å": {"Ga–F": 1.82, "Mg–F": 1.91}, "neighbours": {"Mg": "6 F at 1.91 to 2.12 Å [MgF₆ octahedron, uneven bonds, angles 77 to 99°]", "Ga": "6 F at 1.82 to 2.10 Å [GaF₆ octahedron, uneven bonds, angles 80 to 96°]", "F1": "2 Ga at 1.97 and 2.10 Å and 1 Mg at 2.06 Å", "F2, F3 and F4": "1 Ga at 1.82 to 1.84 Å and 1 Mg at 1.91 to 1.95 Å", "F5": "1 Ga at 1.92 Å and 2 Mg at 2.05 and 2.12 Å"}, "shortest_distances_of_other_pairs_Å": {"Mg–Ga": 3.17, "Ga–Ga": 3.73, "Mg–Mg": 3.75}, "lowest_mixture_of_other_formulas": [{"formula": "GaF3", "space_group": "R-3c", "share_of_atoms": 0.571, "formation_energy_eV_per_atom": -2.903, "structure_is_from": "the Materials Project"}, {"formula": "MgF2", "space_group": "P4_2/mnm", "share_of_atoms": 0.429, "formation_energy_eV_per_atom": -3.835, "structure_is_from": "the Materials Project"}], "energy_above_that_mixture_meV_per_atom": 37}, "structure": {"cell": {"a": 4.717, "b": 5.383, "c": 12.34}, "sites": [["Mg", "4a", 0.2357, 0.1556, 0.1107], ["Ga", "4a", 0.2381, 0.8481, 0.8912], ["F", "4a", 0.059, 0.8383, 0.0466], ["F", "4a", 0.0705, 0.5498, 0.8636], ["F", "4a", 0.0768, 0.5364, 0.6386], ["F", "4a", 0.0969, 0.1158, 0.2575], ["F", "4a", 0.0948, 0.8577, 0.4519]], "relaxed_in": "r²SCAN", "before_relaxation": {"source": "a guess, made by putting other elements into another crystal's structure, and relaxing or resizing it with learned potentials", "space_group": "P2_12_12_1", "cell": {"a": 4.702, "b": 5.367, "c": 12.397}, "sites": [["Mg", "4a", 0.2374, 0.1544, 0.1105], ["Ga", "4a", 0.2435, 0.8485, 0.8896], ["F", "4a", 0.0599, 0.8388, 0.0465], ["F", "4a", 0.0714, 0.5508, 0.8627], ["F", "4a", 0.0723, 0.538, 0.6394], ["F", "4a", 0.0908, 0.121, 0.2563], ["F", "4a", 0.091, 0.858, 0.4523]]}}, "notes_on_the_results": {"notes": ["Through its 6 F, Mg shares an edge with 1 Ga, and corners with 2 Mg (Mg–F–Mg 128°) and 5 Ga. Through its 6 F, Ga shares an edge with 1 Mg, and corners with 5 Mg and 2 Ga (Ga–F–Ga 133°).", "The relaxed crystal is itself among the listed phases, one built by analogy with a form of BaGaF₅.", "No moments survive from a start with parallel spins.", "The band gap is direct, at Γ. The valence bands are as high at a point near k = (0, 0.11, 0), to within 0.01 eV. Here k is in the reciprocal axes of the conventional cell."]}, "run_times": {"relaxation_and_ground_state": ["The learned potential PET-MAD, first guess at the structure, which DFT may not use (28 atoms): 13 s on 4 vCPUs (AMD EPYC).", "r²SCAN single point (28 atoms, 32 k-points, spin-polarised): 33 s on 4 vCPUs (AMD EPYC).", "r²SCAN single point (28 atoms, 120 k-points): 15 s on 16 vCPUs (AMD EPYC).", "r²SCAN relaxation (28 atoms, 32 k-points, 5 steps): 12 s on 16 vCPUs (AMD EPYC).", "r²SCAN single point with band energies (28 atoms, 32 k-points, bands at 58 k-points): 15 s on 16 vCPUs (AMD EPYC).", "r²SCAN single point with band energies (28 atoms, 32 k-points, bands at 11 k-points): 25 s on 4 vCPUs (AMD EPYC).", "Together these used 16 vCPU-minutes."]}}